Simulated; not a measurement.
{"formula": "SrGeO3", "space_group": "Pm-3m", "property": "relaxed structure and ground state", "method": {"name": "vdW-DF3-opt2", "program": "VASP 6.6.1", "in_general": "The crystal is relaxed with density functional theory in VASP, a plane-wave PAW code, using vdW-DF3-opt2, a nonlocal van der Waals functional, with spin. DFT starts from a learned potential's guess (PET-MAD or PET-OMat) where that lies near the starting structure, and from the starting structure too where the guess goes far. A few collinear magnetic orders are tried wherever a moment survives, and the relaxation keeps the starting symmetry unless such an order lowers it. All this is at 0 K, for perfectly ordered crystals, without zero-point energy, spin–orbit coupling or a Hubbard U. VASP gives the energies, forces and stresses, and our own optimiser moves the atoms and the cell, with the stress corrected for the finite cutoff."}, "structure": {"cell": {"a": 3.82}, "sites": [["Sr", "1a", 0, 0, 0], ["Ge", "1b", 0.5, 0.5, 0.5], ["O", "3c", 0, 0.5, 0.5]], "relaxed_in": "vdW-DF3-opt2", "starting_structure": "a measured one from the Crystallography Open Database", "before_relaxation": {"space_group": "Pm-3m", "cell": {"a": 3.797}, "sites": [["Sr", "1a", 0, 0, 0], ["Ge", "1b", 0.5, 0.5, 0.5], ["O", "3c", 0, 0.5, 0.5]]}}, "values": {"volume_Å3_per_atom": 11.15, "density_g_per_cm3": 6.2, "formation_energy_eV_per_atom": -2.424, "band_gap_eV": 0.09, "least_direct_gap_eV": 0.85, "magnetic_order": "none"}, "measured": ["Measured at 298 K: a = 3.797 Å (Nakatsuka et al., Journal of Mineralogical and Petrological Sciences 113, 280, 2018; COD 1551299). That crystal was made under high pressure. The relaxed volume is 1.8% larger."], "notes_on_the_results": {"notes": ["Relaxed SrGeO₃: space group Pm-3m, 5 atoms in the primitive cell, 11.15 Å³ per atom, 6.20 g/cm³", "Neighbours: Sr has 12 O at 2.70 Å [SrO₁₂ cuboctahedron]. Ge has 6 O at 1.91 Å [GeO₆ octahedron]. O has 2 Ge at 1.91 Å (180° apart) and 4 Sr at 2.70 Å. The shortest Sr–Ge distance is 3.31 Å, Sr–Sr 3.82 Å and Ge–Ge 3.82 Å.", "Formation energy: −2.424 eV per atom, from fcc Sr (space group Fm-3m), Ge (space group Fd-3m) and O₂ molecules.", "Magnetism: no moments survive from a start with parallel spins.", "Band gap (vdW-DF3-opt2): 0.09 eV, indirect, from R to Γ. The least direct gap is 0.85 eV, at Γ."]}, "run_times": {"this_calculation": ["The learned potential PET-MAD, first guess at the structure, which DFT may not use (5 atoms): 11 s on 4 vCPUs (Intel Xeon).", "VASP, vdW-DF3-opt2 single point, 2 runs (5 atoms): 16 s (5×5×5 k-mesh, spin-polarised, light settings) and 37 s (864 k-points) on 16 vCPUs.", "The learned potential PET-OMat, finite-difference Hessian to precondition DFT's relaxation, 2 runs (5 atoms): 8 to 9 s each on 4 vCPUs (AMD EPYC).", "VASP, vdW-DF3-opt2 relaxation, 2 runs (5 atoms, 3 steps): 63 s (500 k-points) and 70 s (256 k-points) on 16 vCPUs (AMD EPYC).", "VASP, vdW-DF3-opt2 single point with band energies (5 atoms, 864 k-points, bands at 89 k-points): 53 s on 16 vCPUs (Intel Xeon).", "Together these used 66 vCPU-minutes."]}}